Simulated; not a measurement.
{"formula": "Lu2MgGe2", "space_group": "P4/mbm", "property": "relaxed structure and formation energy", "method": {"name": "r²SCAN", "program": "dft", "known_error": "On alloys and other crystals with few anions or none in our tests, it missed measured formation enthalpies by 0.05 eV per atom and volumes by 1.5% on average. Its competing phases and elements may have used one too. Put on one zero, their energies agreed within 0.13 meV per atom in nine of ten, but about one magnetic run in fifty ended in another state."}, "notes": ["A learned potential took the relaxation's first steps, and DFT finished it. No distortion of lower symmetry was looked for, except any that an order of spins or orbitals brings, so the crystal may be unstable against one.", "The hull is built from a list of measured and predicted phases of these elements, in the same method. Most of those were relaxed by a learned potential and then loosely by DFT, which in a few left the potential's cell as it was.", "The states at the Fermi level are averaged over about 0.1 eV.", "The formation energy is relative to hcp Lu (ferromagnetic in r²SCAN, unlike the real metal; the moments lower it by about 25 meV per atom), hcp Mg and diamond Ge.", "Our list of phases has no other structure of this formula, so none was compared."], "values": {"formation_energy_eV_per_atom": -0.788, "energy_above_hull_meV_per_atom": 0, "cohesive_energy_eV_per_atom": 4.41, "band_gap_eV": 0.0, "states_at_fermi_level_per_eV_per_atom": 0.24, "unenhanced_sommerfeld_coefficient_mJ_per_K2_per_mol_of_atoms": 0.56, "density_g_per_cm3": 8.27, "volume_Å3_per_atom": 20.86, "magnetic_order": "none", "dimensions_of_bonding": 3, "is_polar": false, "nearest_neighbours_Å": {"Ge–Ge": 2.51, "Mg–Ge": 2.81, "Lu–Ge": 2.87}, "neighbours": {"Lu": "6 Ge (2 at 2.87 and 4 at 3.00 Å), 4 Mg at 3.33 Å and 1 Lu at 3.56 Å", "Mg": "4 Ge at 2.81 Å and 8 Lu at 3.33 Å", "Ge": "1 Ge at 2.51 Å, 2 Mg at 2.81 Å and 6 Lu (2 at 2.87 and 4 at 3.00 Å)"}, "lowest_mixture_of_other_formulas": [{"formula": "Lu4Ge3", "space_group": "I-43d", "share_of_atoms": 0.7, "formation_energy_eV_per_atom": -0.921, "structure_is_by_analogy": true}, {"formula": "Mg2Ge", "space_group": "Fm-3m", "share_of_atoms": 0.3, "formation_energy_eV_per_atom": -0.351, "structure_is_from": "the Materials Project"}], "energy_above_that_mixture_meV_per_atom": -38}, "structure": {"cell": {"a": 7.101, "c": 4.137}, "sites": [["Lu", "4g", 0.1773, 0.6773, 0], ["Mg", "2b", 0, 0, 0.5], ["Ge", "4h", 0.3753, 0.8753, 0.5]], "relaxed_in": "r²SCAN", "before_relaxation": {"source": "a calculated one from the Materials Project", "space_group": "P4/mbm", "cell": {"a": 7.103, "c": 4.132}, "sites": [["Lu", "4g", 0.1768, 0.6768, 0], ["Mg", "2b", 0, 0, 0.5], ["Ge", "4h", 0.375, 0.875, 0.5]]}}, "notes_on_the_results": {"notes": ["The relaxed crystal is itself among the listed phases, one from the Materials Project, and the Materials Project or the COD lists a sample in its space group.", "No lower state came from starting with parallel spins.", "Its electrons could fill whole bands, but these overlap the next by at least 0.93 eV."]}, "run_times": {"relaxation_and_ground_state": ["r²SCAN single point, 5 runs (10 atoms): from 12 s (160 k-points, light settings) to 21 s (400 k-points) on 4 vCPUs (AMD EPYC), summing to 79 s.", "r²SCAN relaxation (10 atoms, 180 k-points, 5 steps): 23 s on 4 vCPUs (AMD EPYC).", "r²SCAN single point with band energies (10 atoms, 216 k-points, bands at 128 k-points): 14 s on 16 vCPUs (AMD EPYC).", "Together these used 11 vCPU-minutes."]}}